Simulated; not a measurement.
{"formula": "AgBiSCl2", "space_group": "Cmcm", "property": "point defect", "of": {"defect": "F on S's site"}, "method": {"name": "r²SCAN supercell at one k-point, searched from several starting structures in PBEsol, corrected for its size, and set against HSE06's band edges", "program": "VASP 6.6.1, with our DFT code for the band edges and the permittivity, and pydefect 0.10.1 for the correction"}, "notes": ["Charges from +1 to −1 were calculated, in a supercell of 50 atoms whose images lie 11.3 Å apart. There, at one mean-value k-point, away from Γ, VASP relaxed eleven defect structures with PBEsol, and then, with r²SCAN, the best at each charge that the defect held. A relaxation stops, often at its first step in the second functional, once it is predicted to gain under 4 meV more in the first or 8 meV in the second, and that gain is counted. One that runs out of steps may have up to 50 meV left. The size correction (after Kumagai and Oba) uses a static permittivity taken as 14 to 166 by axis. In our DFT code's perturbation theory with r²SCAN a polar vibration is too near zero in frequency to fix the permittivity, and that vibration is taken as real and very soft.", "The remaining notes are on the crystal's structure and ground state.", "r²SCAN puts Cu's and Ag's filled d levels too high, so such a compound's gap is typically 1 to 2 eV too narrow, and can close.", "With spin–orbit coupling a gap in r²SCAN is usually too narrow, so it needn't be nearer the real one than the gap without."], "caution": "Some of these results are doubtful; see the notes after them.", "values": {"host_band_gap_eV": 1.96, "stable_charges": [1, 0, -1], "transition_levels": [{"charges": "+1/0", "above_valence_band_eV": 1.55, "below_conduction_band_eV": 0.41, "kind": "electron localised at the defect"}, {"charges": "0/-1", "above_valence_band_eV": 1.65, "below_conduction_band_eV": 0.31}], "formation_energy_with_fermi_level_at_valence_band_top_eV": {"+1": -0.25, "0": 1.3, "-1": 2.95}, "formation_energy_with_fermi_level_in_mid_gap_eV": 0.73, "growth_for_these_energies": {"favours_the_defect": "most", "chemical_potentials_from_elements_at_0_K_eV": {"F": -3.23, "S": -0.49}, "in_equilibrium_with": ["elemental Ag", "solid BiCl₃ from our own calculations", "solid BiF₃ from the Materials Project"]}, "unpaired_electrons": {"+1": 0, "0": 1, "-1": 0}, "capture_of_a_carrier": {"charge_before": 0, "captures": "hole", "zero_phonon_line_eV": 1.55, "relaxation_energy_eV": 1.0, "mean_phonon_energy_meV": 14, "huang_rhys_factor": 69.4, "classical_barrier_to_nonradiative_capture_eV": 0.08, "emission_peak_if_radiative_eV": 0.56, "emission_width_at_300_K_eV": 0.54}}, "structure": {"cell": {"a": 4.022, "b": 13.846, "c": 8.741}, "sites": [["Ag", "4a", 0, 0, 0], ["Bi", "4c", 0, 0.2911, 0.25], ["S", "4c", 0, 0.9186, 0.25], ["Cl", "8f", 0, 0.3427, 0.5614]], "relaxed_in": "r²SCAN", "starting_structure": "a measured one from the Crystallography Open Database"}, "ground_state": {"method": "r²SCAN", "program": "our DFT code", "energy_above_hull_meV_per_atom": 0, "magnetic_order": "none"}, "notes_on_the_results": {"notes": ["Aligned by the mean electrostatic potential, HSE06's valence-band top lies 0.55 eV below r²SCAN's, and its conduction-band bottom 0.13 eV above r²SCAN's, whose gap is 1.28 eV with the supercell's settings. These values leave out spin–orbit coupling, which narrows the ground state's gap by 0.39 eV. Unless it is said below, a deep level stays put while those edges move, so its depth changes by that edge's shift.", "At the level (+1/0) the electron is localised on a single Bi (one with 5 Cl, 1 F and 1 S neighbours). Its energy is taken from the orbital that it fills, in the distorted cell with that orbital empty, since r²SCAN would spread it out, and moves with the conduction-band bottom from r²SCAN to HSE06.", "At a charge of +1, it has 2 Bi at 2.36 Å and 2 Ag at 2.81 Å, where S had 2 Ag at 2.46 Å and 2 Bi at 2.68 Å, and lies 0.7 Å off the site. At a charge of −1, it has 1 Bi at 2.20 Å and 2 Ag at 2.41 to 2.46 Å, where S had 2 Ag at 2.46 Å and 2 Bi at 2.68 Å (of which 1 Bi is now 3.74 Å away), and lies 1.2 Å off the site. At a charge of 0 the defect has the localised electron. 62% of its orbital is on one Bi. The Bi's bond to F, of 2.34 Å, lengthens by 0.57 Å, its 5 bonds to Cl, of 2.76 to 3.11 Å, change by between −0.02 and +0.45 Å, and its bond to S, of 2.77 Å, shortens by 0.14 Å. The Bi moves 0.37 Å relative to those neighbours.", "At a charge of 0 the defect can capture a hole from the valence-band top, which frees 1.55 eV. The atoms then move, by 9.1 amu^½ Å in mass-weighted distance, and give 1.00 eV to phonons, so the emission peaks at 0.56 eV. Of that relaxation, 0.23 eV is the correction for the cell's size, mostly for the ions' polarisation beyond it. The motion and its forces are only those within the cell. By the forces that set off that motion, the phonons' mean energy is 14 meV, and so the Huang–Rhys factor is 69. That makes the band 0.28 eV wide at half its height in the cold, and 0.54 eV at 300 K. The two states' parabolas cross 0.08 eV up, which is the classical barrier to capture without light. Any error in HSE06's gap passes into these energies. Stiff modes rule the phonons' mean energy, so the Huang–Rhys factor is a lower bound. The hole is taken from its band's edge, though by this method it first traps itself in this crystal, by perhaps 0.19 eV, which would lower the zero-phonon line by as much. In our tests in GaN, this method's emission peaks were 0.15 to 0.9 eV too low.", "Cl₂ and F₂ are taken as no richer than at 1000 K and 1 bar, and all else is at 0 K. With the Fermi level less than 0.25 eV above the valence-band top its energy is below zero, so it would form until it had pushed the Fermi level back.", "The charge 0 is stable by only 0.05 eV, which is within this method's error, so it may not be stable at all. Only the nearest neighbours are listed, so longer bonds may be left out."], "on_the_method": {"known_error": "Twenty donors' levels were 0.15 eV from measured ones on average, but the seven deeper than 0.1 eV were 0.4 off and the worst 1.4; formation energies were 0.5 eV off for Schottky and Frenkel pairs, nearly all in halides, and a like calculation of neutral oxygen vacancies was 0.8 eV off."}}, "run_times": {"this_property": ["Our DFT code, r²SCAN single point, 2 runs (10 atoms): 8 s (40 k-points) and 18 s (162 k-points) on 4 vCPUs (AMD EPYC).", "Our DFT code, HSE06 single point with band energies (10 atoms, 81 k-points, bands at 2 k-points): 68 s on 16 vCPUs (AMD EPYC).", "Our DFT code, r²SCAN single point with band energies (10 atoms, 96 k-points, bands at 4 k-points): 12 s on 4 vCPUs (Intel Xeon).", "Our DFT code, r²SCAN DFPT Γ-point phonons, permittivity and Born charges with their ground state (10 atoms, 120 k-points, further k-points of its own for the field's response): 61 s on 16 vCPUs (AMD EPYC).", "Our DFT code, r²SCAN DFPT Γ-point phonons with their ground state (10 atoms, 400 k-points): 73 s on 16 vCPUs (AMD EPYC).", "pydefect, finite-size charge corrections, 14 runs: 2 to 3 s each on 4 vCPUs, summing to 29 s.", "Its runs, timed or not, include those on the perfect crystal, and any on an element, but not those behind its hull of competing phases."]}}